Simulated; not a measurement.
{"fragment": "Ta((CH3)3CN)", "formula": "TaC4H9N", "face": "ε-TaN(10-11)", "about": "Part of a network of reactions for the thermal atomic layer deposition of TaN on itself. The slab was cut from the crystal at rev-vdW-DF2's lattice (a = 5.210, c = 2.913 Å), and is 9.2 Å thick, with its lowest 58% of atoms held and N outermost. In rev-vdW-DF2 it had the lowest surface energy of 12 endings with the film's own formula, of 4 low-index faces that aren't polar, each in its smallest cell. In rev-vdW-DF2's tests of this slab with Cl, CO and an adatom, a finer k-mesh than the energies' moved an energy of adsorption by up to 0.02 eV (0.7%), a wider cell (where the site was the same) by 0.006 eV (0.3%), and more held layers by 0.03 eV (1.1%), where the percentages are of those energies' mean size. Vibrations are taken on a rigid slab, so by the reduced mass the stretch of a bond to one of its N, other than H's, can be a quarter or more too low. The film is taken to be this form of the crystal, though it may grow in another, or be amorphous.", "method": "Plane-wave PAW DFT. rev-vdW-DF2 made the structures and vibrations, from starts that learned potentials proposed, and r²SCAN+rVV10, optB88-vdW and RPBE are single points on those structures. optB88-vdW is close kin to rev-vdW-DF2, so their agreement shows little, and RPBE has no dispersion, so it binds large fragments too weakly. A star marks what is adsorbed. Each fragment is alone in its cell on a clean face, where a film that grows is crowded and rough. Energies are electronic, with no zero-point energy unless they say so. The slab is Ta48N48, with its lowest 56 atoms held, in a cell of 1.12 nm² by 27.5 Å, with a dipole correction. Its k-mesh is 2×2 shifted for structures and 3×3 shifted for energies, which are extrapolated from a Gaussian smearing of 0.2 eV. Each energy had a search for lower electronic states. rev-vdW-DF2's also tested for a magnet, and the other methods have spin only where it found one. Free molecules and solids were relaxed in rev-vdW-DF2 too, in cells and meshes of their own, and each method has one cutoff for them and the slab. Atoms count as bonded within 1.22 times the sum of their covalent radii plus 0.1 Å, and hollows of different stacking aren't told apart. Wavenumbers are with the slab held still, so by the reduced mass the stretch of a bond to one of its atoms is too low, by up to about half where that atom is much the lighter.", "search": "The learned potential PET-MAD relaxed 112 starts, which were made by docking it at random sites. It then tried 96 changes to the lowest. Another learned potential relaxed 144 more starts. DFT relaxed 5 of the proposed structures.", "known_errors": ["Against 9 binding energies of H, O and small molecules on Ru, Rh and Ir, derived from measurements, the mean absolute error was 0.33 eV (29% of the mean size) in rev-vdW-DF2, 0.49 (43%) in r²SCAN+rVV10, 0.33 (29%) in optB88-vdW and 0.29 (25%) in RPBE. In rev-vdW-DF2, all of them were too strong. RPBE's error is mostly that of NH₃ and two alkanes, which it binds too weakly or not at all. In rev-vdW-DF2, 7 differences between them of over 0.2 eV (0.61 on average) were 25% off, and 100% had the right sign. So rev-vdW-DF2 missed our pass mark (0.2 eV and 25%, with differences under 50% off and 85% right in sign). Trends between faces are barely tested. No measured case had a halogen, a precursor or a large ligand, or was on Mo or a compound.", "In all 26 whole reactions that were checked against tabulated enthalpies (of metal halides, carbonyls and RuO₄), all four methods put the way from the gaseous precursor to the film too far uphill, by a mean 1.6 to 1.9 eV a molecule (47% to 57% of the mean size). Their spread doesn't show this error, and how it's shared among the steps is unknown.", "A random 75 early fragments were searched again, about three times as hard and from another seed. In rev-vdW-DF2 that found a state over 0.1 eV lower (3% of a mean formation energy) in 6 of them, by at most 0.8 eV. The larger ones among them had had about 50 to 65 starts on PET-MAD, where later ones have 112."], "formation_energy_eV": {"reaction": "Ta(solid) + 4 CH4(g) + NH3(g) → Ta((CH3)3CN)* + 5 H2(g)", "rev-vdW-DF2": 1.92, "r²SCAN+rVV10": 2.2, "optB88-vdW": 1.68, "RPBE": 3.81, "range": "2.13 eV, 89% of their mean size (0.52 eV without RPBE)", "signs": "agree"}, "in_rev-vdW-DF2": {"bonded": "Ta to 1 N and 4 Ta; N to 2 Ta", "bonds_to_the_slab_Å": {"Ta1–N(s)": [2.0], "Ta1–Ta(s)": [2.68, 2.83, 3.22, 3.3], "N15–Ta(s)": [2.14, 2.36]}, "own_bonds_Å": {"C2–C6": 1.54, "C6–C7": 1.55, "C6–C11": 1.53, "Ta1–N15": 2.06, "C6–N15": 1.51}, "bader_charge_e": -0.23, "bader_charges_e": {"Ta1": 0.87, "C2": -0.0, "C6": 0.31, "C7": -0.02, "C11": 0.01, "N15": -1.36}, "work_function_eV": {"clean": 4.28, "with_it": 3.33}, "d_band_centre_of_the_bonded_atoms_when_clean_eV": 0.9, "largest_move_of_a_slab_atom_Å": 0.21, "wavenumbers_cm-1": "63 79 96 102 131 165 195 223 248 262 297 319 363 379 467 505 630 747 865 887 899 919 1006 1009 1146 1190 1204 1340 1346 1374 1389 1403 1425 1436 1451 1456 2745 2860 2921 2956 2969 2984 3013 3028 3031", "poses_and_their_eV_above_it_on_the_structures_mesh": [["Ta to 1 N and 4 Ta; N to 2 Ta", 0.0], ["Ta to 2 N and 4 Ta; H to 1 Ta; N to 1 Ta", 0.04], ["Ta to 2 N and 4 Ta; N to 1 Ta", 0.05], ["Ta to 2 N and 4 Ta; N to 2 Ta", 0.48]], "structure_Å": "Ta1 0.00 0.00 1.20; C2 -2.68 0.63 2.93; H3 -2.96 0.82 3.98; H4 -2.11 -0.32 2.90; H5 -3.59 0.48 2.34; C6 -1.86 1.81 2.37; C7 -0.60 2.00 3.25; H8 -0.88 2.23 4.29; H9 0.03 1.08 3.32; H10 0.04 2.81 2.86; C11 -2.68 3.09 2.42; H12 -2.99 3.30 3.46; H13 -2.09 3.95 2.07; H14 -3.58 3.00 1.80; N15 -1.39 1.50 0.97; Ta(s) 0.85 0.34 -1.32; Ta(s) -2.59 0.33 -0.70; Ta(s) -0.48 2.81 -0.46; Ta(s) -0.55 -2.18 -0.52; N(s) 1.24 -1.19 0.18"}, "run_times": ["a search for a fragment's poses with the learned potential PET-MAD (111 atoms): 1,098 s on 16 vCPUs (Intel Xeon).", "relaxations with a learned potential, and not DFT (111 atoms): 34 s on one shared H100.", "rev-vdW-DF2 relaxation of a slab, 6 runs (96 to 111 atoms): 72 to 1,178 s each on 16 vCPUs (AMD EPYC, Intel Xeon).", "rev-vdW-DF2 single point on a slab, with a search for lower electronic states, 3 runs (96 to 111 atoms): 88 to 2,176 s each on 16 vCPUs (AMD EPYC, Intel Xeon).", "r²SCAN+rVV10 single point on a slab, with a search for lower electronic states, 2 runs (96 to 111 atoms): 280 to 554 s each on 16 vCPUs (AMD EPYC, Intel Xeon).", "optB88-vdW single point on a slab, with a search for lower electronic states, 2 runs (96 to 111 atoms): 127 to 158 s each on 16 vCPUs (Intel Xeon).", "RPBE single point on a slab, with a search for lower electronic states, 2 runs (96 to 111 atoms): 80 to 103 s each on 16 vCPUs (AMD EPYC, Intel Xeon).", "a run of the DFT code that needed more memory (111 atoms): 456 s on 16 vCPUs (AMD EPYC).", "rev-vdW-DF2 single point on a slab, with a search for lower electronic states (111 atoms): 1,143 s on 32 vCPUs (Intel Xeon).", "rev-vdW-DF2 force constants of an adsorbate by finite differences in the DFT code, 3 runs (111 atoms): 1,207 to 1,778 s each on 16 vCPUs (AMD EPYC, Intel Xeon)."]}